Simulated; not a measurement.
{"formula": "FeNiRh4Ga2", "space_group": "P4/mmm", "property": "orbital make-up of the electronic states", "method": {"name": "r²SCAN, with Löwdin's projections of the states", "program": "our DFT code", "known_error": "In our tests on 61 crystals, our DFT code and VASP agreed within 0.05 eV on a centre and 1 point on a share nine times in ten, but another choice of orbitals often changes a share by 10 to 60% of itself, and typically moves a centre by 0.1 eV, or by 0.3 for an early metal's d and 0.7 for a metal's p."}, "notes": ["Our DFT code projects the states on free atoms' orbitals, made orthogonal by Löwdin's method, and our own script averages over energy, so counts and shares are approximate.", "A shell's centre is the mean energy of the middle 80% of its filled states, over all its element's atoms, and its marks are the means around their 10% and 90% points. Its count includes its share of the bonds, so a formally empty shell has one too.", "Energies are from the Fermi level, and states are counted down to −12 eV, or −17 for Ga 4s and Ga 4p. A shell may have gaps between its marks, so its centre is a mean and needn't be a level. Weight in a distant band can pull a mark far out, and the centre too.", "Densities of states are of both spins, and are converged to about 5%, except beside narrow peaks and in dips. Those at the Fermi level are averaged over about 0.1 eV, so beside a steep edge they take in its tail.", "The rest of the states lies in shells that aren't named, such as most elements' outer s, or in no orbital, as between the atoms. Most metals' empty p shells aren't projected on, so their neighbours' counts and shares take in part of that weight.", "The remaining notes are on the crystal's structure and ground state.", "r²SCAN can give a metal moments that are too large, or that the real one lacks, and can choose the wrong order."], "values": {"filled_shells": {"Fe 3d": {"electrons_per_atom": 6.4, "centre_eV": -4.19, "lower_mark_eV": -5.8, "upper_mark_eV": -1.8}, "Ni 3d": {"electrons_per_atom": 8.7, "centre_eV": -2.28, "lower_mark_eV": -4.3, "upper_mark_eV": -0.8}, "Rh 4d": {"electrons_per_atom": 8.4, "centre_eV": -3.07, "lower_mark_eV": -5.4, "upper_mark_eV": -1.2}, "Ga 4s": {"electrons_per_atom": 1.2, "centre_eV": -7.68, "lower_mark_eV": -9.3, "upper_mark_eV": -2.6}, "Ga 4p": {"electrons_per_atom": 2.3, "centre_eV": -4.29, "lower_mark_eV": -6.5, "upper_mark_eV": -1.5}}, "states_at_the_fermi_level_per_eV_per_atom": 0.64, "mean_states_per_eV_per_atom_in_ranges_from_the_fermi_level": {"−1.5 to 0 eV": 0.76, "−0.3 to 0 eV": 0.4, "0 to 0.3 eV": 0.77, "0 to 1.5 eV": 0.75}, "shares_at_the_fermi_level_percent": {"Rh 4d": 44, "Ni 3d": 40, "Fe 3d": 7, "Ga 4p": 4, "Ga 4s": 1, "the rest": 3}, "states_at_the_fermi_level_per_eV_per_atom_of_its_element": {"Fe 3d": 0.38, "Ni 3d": 2.05, "Rh 4d": 0.57, "Ga 4s": 0.015, "Ga 4p": 0.11}}, "structure": {"cell": {"a": 4.205, "c": 5.963}, "sites": [["Fe", "1a", 0, 0, 0], ["Ni", "1d", 0.5, 0.5, 0.5], ["Rh", "4i", 0, 0.5, 0.2492], ["Ga", "1b", 0, 0, 0.5], ["Ga", "1c", 0.5, 0.5, 0]], "relaxed_in": "r²SCAN", "starting_structure": "a calculated one from the Open Quantum Materials Database"}, "ground_state": {"method": "r²SCAN", "program": "our DFT code", "energy_above_hull_meV_per_atom": 0, "magnetic_order": "ferromagnetic"}, "notes_on_the_results": {"notes": ["Within 1.5 eV of the Fermi level the density of states, per eV and atom and averaged over about 0.1 eV, is highest (1.58) at the lower end of that range. Within 1.5 eV of the Fermi level it is lowest (0.13) at −0.40 eV."]}, "run_times": {"this_property": ["Our DFT code, r²SCAN single point with density of states (8 atoms, 486 k-points, 2,816-point k-mesh for the density of states, spin-polarised): 37 s on 16 vCPUs (AMD EPYC)."]}}